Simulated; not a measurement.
{"formula": "Ni2In3", "space_group": "P-3m1", "property": "optical response and colour of a metal", "method": {"name": "r²SCAN", "program": "dft", "known_error": "In our tests on 21 metals, its reflectance near 633 nm missed the measured one by 4 percentage points in the median, but by 19 to 28 in copper, TiN and AuAl₂, and in an earlier test by 38 in VN."}, "notes": ["The spectrum is that of independent particles, without local fields or spin–orbit coupling. The free electrons' damping isn't calculated, but taken as 0.1 eV. The transitions between bands are smeared by 0.1 eV, and their lifetimes, which would smooth peaks and dips, are left out.", "A reflectance is a flat surface's at normal incidence, and the colour is that of its mirror reflection in daylight. They and ε are means over polarisations. The film is free-standing and has that mean ε, and the sunlight is AM1.5G. The sphere is far smaller than the wavelength, and a value for a range is a mean over photon energy. The dip is the lowest clear local minimum from 390 to 750 nm, and its place is only rough.", "The lowest plasmon is taken as the first energy at which ε₁ rises through zero with an ε₂ under 2, or under 5 if that zero is sharp. The strongest peak of energy loss can lie far higher. Over 8 eV ε₁ often grazes zero, so the plasmon can be many eV wide, and another zero could have counted. Its energy hasn't been tested against measurement."], "values": {"unscreened_plasma_energy_of_free_electrons_eV": 5.18, "least_unscreened_plasma_energy_over_polarisations_eV": 4.35, "polarisation_of_plasmon_and_onset": "across c", "lowest_plasmon_eV": 12.52, "interband_onset_eV": null, "reflectance_percent": {"450 nm": 49, "550 nm": 51, "633 nm": 53, "650 nm": 52}, "permittivity_at_633_nm": {"ε1": 2.2, "ε2": 21}, "dip_in_reflectance": {"wavelength_nm": 400, "reflectance_percent": 42}, "interband_ε2": {"0.5 eV": 24, "0.75 eV": 9.9, "1 eV": 18, "1.25 eV": 18, "1.5 eV": 20, "2 eV": 21, "3 eV": 13, "5 eV": 8.5}, "colour_CIELAB": {"L*": 76, "a*": 2, "b*": 3, "C*": 4}, "sunlight_absorbed_by_an_opaque_piece_percent": 45, "daylight_through_a_10_nm_film_percent": 25, "width_of_hyperbolic_range_eV": 0.0, "absorption_of_a_small_sphere_in_water_um2_per_um3": {"400 to 700 nm": 15, "700 to 1350 nm": 6.4}, "mean_interband_ε2_from_800_to_2500_nm": 17}, "structure": {"cell": {"a": 4.384, "c": 5.286}, "sites": [["Ni", "2d", "1/3", "2/3", 0.1413], ["In", "1a", 0, 0, 0], ["In", "2d", "1/3", "2/3", 0.6466]], "relaxed_in": "r²SCAN", "starting_structure": "a measured one from the Crystallography Open Database"}, "ground_state": {"method": "r²SCAN", "program": "dft", "energy_above_hull_meV_per_atom": 0, "magnetic_order": "none"}, "notes_on_the_results": {"notes": ["The free electrons' plasma energy is 5.18 eV (5.6 across c and 4.3 along c). The plasmon is given for light polarised across c, where the crystal conducts best. That polarisation's ε₁ first rises through zero at 1.49 eV, but with an ε₂ of 18 that is too damped to count as a plasmon. The lowest zero that is sharp, or has little loss, is the plasmon at 12.52 eV.", "Up to 8 eV, the mean ε₂ of the transitions between bands has local peaks of 21 at 1.9 eV and 19 at 3.4 eV. For light polarised across c, the ε₂ of the transitions between bands is already over 1 at 0.3 eV, the lowest energy that is looked at, so no onset is given. A clear window, in which it stays under 1 just above the plasmon, is looked for only where the plasmon lies under 5 eV.", "At 633 nm, depending on the polarisation, it reflects 50% across c and 57% along c, a contrast of 7 points.", "Between 0.5 and 5 eV, a small sphere of it in water absorbs with its most prominent peak at 2.96 eV, where its cross-section for each volume is 21 μm² per μm³ and ε is 1.1 + 13i for the polarisation that absorbs most. By 5 eV that cross-section has risen further, to 62. The sphere's plasmon needs ε₁ near −3.5 and a small ε₂.", "From 0.82 eV to 1.49 eV, ε₁ is negative for one polarisation and positive for another, and that is the widest of several such stretches. But to count as hyperbolic it has to be larger in size than ε₂ in both, and no such range is 0.05 eV wide. Within that stretch it comes nearest at 0.99 eV, where ε is −7.4 + 21i across c and 6.9 + 20i along c."]}, "run_times": {"this_property": ["r²SCAN single point with independent-particle optics (5 atoms, 800 k-points, 37 empty bands): 22 min on 4 vCPUs (Intel Xeon)."]}}